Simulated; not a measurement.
{"formula": "Li3Cr2UTe6", "space_group": "C2/m", "property": "plasma frequency and Fermi velocity", "method": {"name": "r²SCAN+rVV10", "program": "The DFT code and BoltzTraP2 26.3.1", "known_error": "In our tests on 28 metals, its plasma frequencies missed the measured ones by 13% in the median and were mostly too high, most of all in the magnets Fe and FeSn, at 1.7 and 2.6 times the measured."}, "notes": ["BoltzTraP2 interpolated the bands from 553 irreducible k-points. The sums over the Fermi surface are at 300 K, without spin–orbit coupling. The plasma frequency is Drude's, unscreened. All electrons are taken to have one mean free path λ, which isn't calculated. Correlations that make electrons heavier are left out.", "In reality an actinide's 5f bands are much changed by spin–orbit coupling and by correlation, which are left out, so these figures are only a rough guide wherever those bands reach the Fermi level.", "These are the figures of the magnetic order that is given, and can change much with that order.", "The remaining notes are on the crystal's structure and ground state.", "A partly filled 5f shell has several states in r²SCAN, and a calculation can end in one that is up to 0.1 eV per atom above the lowest, with another gap and another ranking of the magnetic orders. In our tests, r²SCAN's volumes for metals with moments on uranium ran from 4% too small to 7% too large.", "DFT can miss strong correlation in the 5f bands of uranium, so the real states at the Fermi level may be quite different.", "r²SCAN+rVV10 can give a metal moments that are too large, or that the real one lacks, and can choose the wrong order."], "caution": "Some of these results are doubtful; see the notes after them.", "values": {"plasma_frequency_eV": 0.6, "rms_fermi_velocity_1e5_m_per_s": 2.08, "resistivity_times_mean_free_path_1e-16_ohm_m2": 298, "lowest_plasma_frequency_eV": 0.54, "highest_plasma_frequency_eV": 0.65, "resistivity_times_mean_free_path_along_best_axis_1e-16_ohm_m2": 260, "resistivity_times_mean_free_path_along_worst_axis_1e-16_ohm_m2": 328, "spin_polarisation_of_current_percent": 100}, "structure": {"cell": {"a": 7.124, "b": 12.322, "c": 7.298, "beta": 108.94}, "sites": [["Li", "2a", 0, 0, 0], ["Li", "4g", 0, 0.3414, 0], ["Cr", "4h", 0, 0.1673, 0.5], ["U", "2d", 0, 0.5, 0.5], ["Te", "4i", 0.2181, 0, 0.7406], ["Te", "8j", 0.2391, 0.1812, 0.26]], "relaxed_in": "r²SCAN+rVV10", "starting_structure": "a calculated one from the Alexandria database"}, "ground_state": {"method": "r²SCAN+rVV10", "program": "dft", "energy_above_hull_meV_per_atom": 32, "magnetic_order": "ferromagnetic", "kind_of_order_is_decided_in_this_method": false}, "notes_on_the_results": {"notes": ["The plasma frequency is 0.65 eV at 7° from a, 0.59 along b and 0.54 at 7° from the normal to the ab plane, with a root mean square of 0.60.", "The resistivity times λ is 260 × 10⁻¹⁶ Ω m² at 2° from a, 317 along b and 328 at 2° from the normal to the ab plane, with a harmonic mean of 298.", "The mean plasma frequency is 0.60 eV for the majority spin and 0.00 eV for the minority spin, which add in squares. In these sums the two spins have 0.08 and 0.00 states per eV and atom. With one relaxation time, the current's spin polarisation is 100%, in favour of the majority spin.", "In this method it has few carriers, whose number rests on a slight overlap of the bands, so these figures are only rough.", "The remaining notes are on the crystal's structure and ground state.", "The ground state's moments on uranium are the spins alone, without the orbital moments that spin–orbit coupling brings. The real moments on uranium, and their order, may be quite different, and in many such metals they vanish.", "The magnetic order is undecided, since the lowest states are too close to rank with confidence.", "The ground state's bands, in r²SCAN+rVV10, touch or overlap only slightly, and that functional can close a real gap.", "Spin–orbit coupling takes the ground state's density of states at the Fermi level from 0.09 to 0.12 per eV per atom."]}, "run_times": {"this_property": ["r²SCAN+rVV10 single point with band energies, 5 runs (12 atoms, 336 k-points, spin-polarised): from 68 s (bands at 84 k-points) to 3.0 min (bands at 553 k-points) on 16 vCPUs (Intel Xeon), summing to 9.7 min.", "BoltzTraP2, band interpolation and Boltzmann transport, 3 runs (12 atoms): from 2 s (5 bands, 84 irreducible k-points) to 3 s (6 bands, 553 irreducible k-points) on 4 vCPUs (AMD EPYC), summing to 7 s.", "Together these used 2.6 vCPU-hours."]}}